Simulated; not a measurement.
{"material": "amorphous SiO₂/largely crystalline HfO₂ with an oxide layer of 50% Ag and 50% Sr, at 10.9×10¹⁴ cations/cm²", "family": "thinner and thicker dipole layers between amorphous silica and largely crystalline hafnia", "design": {"dopant": "Ag", "codopant": "Sr", "share": 50, "cations": 12}, "added_cations_1e14_per_cm2": {"Ag": 5.44, "Sr": 5.44}, "method": "Learned potentials made this structure. NEP89 quenched the two films, and PET-MAD relaxed them, and then, with every mass set to 25 u, melted the middle of the stack at 5000 K, held it at 3200 K for 4.5 ps, cooled it to 1400 K in 9 ps and then to 100 K, and relaxed it. r²SCAN at 500 eV (PAW, Γ point, dipole correction) then relaxed it for up to 12 steps, towards 0.12 eV/Å. Atoms tagged 0 stayed where the potentials put them, and those tagged 2 moved as one body. The undoped stacks' and crystalline oxides' values were calculated beforehand in the DFT code, with the same PAW files. A threshold shift is the vacuum step of a blank, which is the same stack with a layer of HfO₂, less this stack's. The blank's layer has as many cations as this one. What HSE06 adds to the blank is taken from a blank with eight. No cell was tested for whether bonds still join the silica to the hafnia.", "check_against_measurements": "At this dose the method failed its check. With La, Al and Y, mean shifts from the blank were 0.37 V off, where predicting no shift gives 0.29, though the three came out in the measured order. From the stack with no layer, which wasn't the check's zero, they were 0.20 V off. The measured values were interpolated or scaled from other doses, and the other elements and quantities are unchecked at this one. No measured shift was compared for Ag. Measured with Sr alone, in other stacks: the most negative of five caps of unknown dose (Kirsch et al., Applied Physics Letters, 2008), whose shifts were 0.25 to 0.6 V in size (Sivasubramani et al., VLSI Symposium 2007).", "limits": "There is no silicon channel, gate metal or fixed charge, and the layer was put at the interface by hand. The potentials have no explicit long-range electrostatics. PET-MAD's energies favour large dipoles more than r²SCAN's do, so it probably exaggerates differences between layers. The slab's free faces can set its gap. The melt's height is fixed by an assumed volume for each oxide, which the added thickness mostly repeats.", "note": "This is one small glass. Its step scatters from glass to glass by 0.6 to 1.2 V, depending on the layer, so only the mean of many is a prediction. A state's shares are as the DFT code divides it among the atoms, and another division would give other shares.", "zero_of_the_shifts": "The blank only adds HfO₂ to HfO₂, which should shift nothing, yet its vacuum step lies 0.41 ± 0.05 V from that of the stack with no layer, for an unknown cause. So the zero of these shifts is unsure by about that much, and those from the blank were mostly more negative than the measured ones.", "threshold_shift_of_all_cells_V": {"mean": -1.502, "standard_error": 0.084, "cells": 121, "mean_from_the_stack_with_no_layer": -1.075}, "r2SCAN": {"vacuum_step_hafnia_less_silica_eV": -1.25, "slab_gap_eV": 2.338, "highest_filled_state_shares": {"O": 0.43, "Si": 0.03, "Hf": 0.0, "Sr": 0.01, "Ag": 0.54}, "lowest_empty_state_shares": {"O": 0.38, "Si": 0.03, "Hf": 0.02, "Sr": 0.07, "Ag": 0.49}, "threshold_shift_V": 0.193, "largest_force_left_eV_per_angstrom": 0.26, "dopants": {"Ag": {"effective_coordination_number": 2.97, "oxygen_bond_angstrom": 2.295, "share_of_its_oxygens_on_Si": 0.82, "share_of_its_oxygens_on_Hf": 0.24}, "Sr": {"effective_coordination_number": 5.62, "oxygen_bond_angstrom": 2.583, "share_of_its_oxygens_on_Si": 0.44, "share_of_its_oxygens_on_Hf": 0.67}}, "Si_O_Si_bridges": 41, "oxygens_on_one_Si": 14, "O_O_bonds": 0}, "structure_from_the_learned_potentials": {"cell_angstrom": [10.5, 10.5, 30.0], "elements": "O Si O O Si O O O Si O O O Si Si O O Si O O Si Si Si O O O O O O O Si Si O O Si O Si Si O Si O O O O O O O Si O O Si O Si O Si O Si O O O Si O O O Si O O Si Si O O O O O O Hf O O Hf O Hf O Hf O O Hf O O O O O O Hf O O Hf Hf O O Hf O Hf O O O O O O Hf Hf Hf O Hf O Hf Hf O Hf O O O O Hf O O O Hf Hf O O Hf O O O Hf O O Hf O O O Hf O O O O O Sr Sr Ag Sr O O Sr Ag Ag Ag O O O O Ag Sr O Ag Sr", "tags": "111010011110011110000000011011011100110100001000111110100110100100001011222122221211212122112121111122112111112221121122112212211222121112221221111111111111111111111", "positions_angstrom": [[9.654, 9.209, 10.471], [8.096, 8.615, 16.302], [5.956, 6.129, 9.184], [5.727, 4.44, 7.393], [5.939, 8.509, 11.043], [9.86, 3.636, 5.993], [4.069, 10.345, 7.732], [6.133, 8.007, 12.579], [1.249, 4.057, 14.643], [7.015, 3.948, 9.851], [9.229, 5.448, 13.715], [3.89, 1.062, 5.39], [5.192, 7.603, 6.178], [5.868, 1.196, 11.017], [0.94, 4.671, 9.974], [3.159, 5.954, 9.368], [1.523, 6.027, 9.403], [2.062, 2.992, 5.742], [9.553, 6.292, 6.151], [6.739, 4.906, 8.551], [4.602, 10.347, 6.187], [10.162, 10.208, 6.619], [0.714, 2.523, 7.93], [4.682, 3.587, 5.305], [3.867, 2.398, 7.648], [5.655, 10.207, 14.31], [1.849, 5.461, 14.186], [0.279, 1.008, 5.822], [8.991, 2.403, 9.27], [8.523, 8.68, 9.449], [3.622, 2.554, 6.028], [0.956, 7.213, 10.417], [5.027, 2.095, 11.976], [5.963, 8.647, 14.115], [6.201, 0.14, 6.354], [4.479, 6.776, 9.021], [0.514, 8.579, 11.2], [0.569, 1.345, 10.337], [4.22, 1.172, 8.674], [3.109, 1.054, 9.831], [7.399, 4.626, 5.417], [4.439, 8.884, 5.48], [8.222, 4.952, 7.864], [5.248, 6.187, 5.383], [5.614, 1.443, 9.4], [1.017, 6.368, 7.859], [5.783, 4.693, 5.801], [9.318, 7.638, 8.487], [0.519, 4.191, 16.109], [9.174, 3.887, 13.344], [1.753, 9.577, 10.915], [1.964, 0.68, 10.892], [2.088, 1.245, 12.372], [8.778, 4.847, 6.318], [5.778, 10.085, 11.152], [7.301, 9.563, 6.857], [8.658, 9.953, 6.078], [0.247, 3.312, 13.556], [0.175, 8.486, 12.771], [10.303, 7.266, 7.243], [7.456, 1.581, 11.189], [10.142, 0.188, 8.173], [4.367, 7.405, 7.548], [8.073, 2.893, 10.504], [7.586, 9.566, 8.46], [0.325, 8.695, 6.589], [10.347, 1.604, 8.941], [0.586, 2.57, 6.314], [8.303, 2.972, 14.329], [6.732, 8.081, 6.454], [7.402, 8.008, 10.43], [4.687, 7.921, 10.2], [8.66, 9.321, 22.68], [5.16, 6.598, 22.88], [1.661, 8.072, 24.265], [7.158, 10.32, 20.661], [3.402, 1.677, 24.689], [10.407, 0.236, 23.159], [5.154, 4.069, 22.683], [10.407, 5.485, 23.166], [1.598, 10.417, 18.952], [5.162, 8.072, 24.27], [3.272, 5.082, 21.021], [0.232, 1.708, 17.43], [6.908, 0.234, 23.166], [9.002, 4.906, 18.734], [6.906, 1.674, 24.694], [6.805, 1.938, 17.22], [10.41, 9.368, 24.632], [1.658, 6.598, 22.877], [5.124, 10.442, 18.778], [8.727, 4.004, 20.484], [1.657, 1.348, 22.873], [6.974, 4.962, 21.029], [8.654, 2.821, 24.27], [1.756, 9.155, 20.565], [3.254, 0.114, 21.024], [1.259, 5.551, 18.959], [7.11, 0.542, 18.547], [0.105, 8.049, 20.254], [1.655, 2.82, 24.266], [6.914, 9.368, 24.642], [2.407, 2.957, 15.075], [8.129, 7.644, 19.701], [3.41, 6.928, 24.689], [3.352, 4.478, 17.406], [4.86, 2.646, 19.797], [5.122, 4.446, 20.489], [10.446, 1.427, 19.469], [3.124, 6.349, 18.555], [10.407, 1.673, 24.69], [3.408, 5.485, 23.164], [8.659, 6.598, 22.878], [1.985, 2.968, 17.167], [1.414, 4.296, 20.545], [8.657, 1.351, 22.877], [9.758, 6.804, 18.732], [3.258, 1.451, 17.323], [3.412, 9.37, 24.641], [10.412, 6.926, 24.694], [10.44, 2.883, 20.849], [8.876, 9.227, 20.565], [5.166, 9.319, 22.684], [5.158, 1.347, 22.88], [1.925, 2.674, 19.314], [8.661, 8.072, 24.267], [6.907, 5.484, 23.168], [10.252, 5.366, 21.071], [0.558, 7.936, 17.586], [3.407, 0.234, 23.163], [6.898, 4.116, 24.644], [1.664, 9.319, 22.68], [1.629, 9.951, 15.665], [5.154, 2.822, 24.269], [8.478, 2.231, 19.398], [10.486, 0.072, 21.064], [3.633, 1.145, 19.312], [8.649, 4.071, 22.686], [6.912, 6.924, 24.695], [1.655, 4.069, 22.683], [0.47, 9.851, 17.183], [10.4, 4.116, 24.64], [3.403, 4.119, 24.641], [5.02, 5.928, 19.196], [8.675, 7.227, 16.938], [8.861, 3.674, 11.716], [5.509, 8.361, 20.258], [8.742, 3.366, 16.802], [3.875, 2.338, 13.652], [0.191, 7.131, 14.961], [7.406, 8.234, 14.841], [9.216, 10.293, 18.772], [3.967, 5.784, 15.29], [6.875, 1.406, 14.237], [8.386, 7.129, 12.609], [9.412, 5.617, 10.475], [9.4, 9.551, 15.873], [3.097, 7.88, 19.944], [3.357, 7.364, 16.995], [7.081, 9.456, 17.248], [5.153, 3.228, 17.214], [4.06, 9.666, 16.284], [4.76, 7.848, 14.758], [1.89, 3.483, 11.548], [0.377, 0.384, 13.853]]}, "structure_after_r2SCAN": {"cell_angstrom": [10.5, 10.5, 30.0], "elements": "O Si O O Si O O O Si O O O Si Si O O Si O O Si Si Si O O O O O O O Si Si O O Si O Si Si O Si O O O O O O O Si O O Si O Si O Si O Si O O O Si O O O Si O O Si Si O O O O O O Hf O O Hf O Hf O Hf O O Hf O O O O O O Hf O O Hf Hf O O Hf O Hf O O O O O O Hf Hf Hf O Hf O Hf Hf O Hf O O O O Hf O O O Hf Hf O O Hf O O O Hf O O Hf O O O Hf O O O O O Sr Sr Ag Sr O O Sr Ag Ag Ag O O O O Ag Sr O Ag Sr", "tags": "111010011110011110000000011011011100110100001000111110100110100100001011222122221211212122112121111122112111112221121122112212211222121112221221111111111111111111111", "positions_angstrom": [[9.662, 9.212, 10.461], [7.766, 7.974, 16.251], [5.961, 6.133, 9.186], [5.727, 4.44, 7.393], [5.944, 8.436, 11.024], [9.86, 3.636, 5.993], [4.069, 10.345, 7.732], [6.026, 7.772, 12.493], [0.964, 3.388, 14.575], [6.945, 3.882, 9.8], [9.338, 5.227, 13.689], [3.89, 1.062, 5.39], [5.192, 7.603, 6.178], [5.876, 1.114, 11.072], [0.888, 4.783, 10.04], [3.175, 5.912, 9.342], [1.544, 6.069, 9.384], [2.062, 2.992, 5.742], [9.553, 6.292, 6.151], [6.739, 4.906, 8.551], [4.602, 10.347, 6.187], [10.162, 10.208, 6.619], [0.714, 2.523, 7.93], [4.682, 3.587, 5.305], [3.867, 2.398, 7.648], [5.439, 9.769, 14.392], [1.823, 4.607, 13.982], [0.279, 1.008, 5.822], [8.981, 2.395, 9.244], [8.517, 8.663, 9.447], [3.622, 2.554, 6.028], [1.13, 7.376, 10.296], [5.053, 1.947, 12.116], [5.67, 8.216, 14.046], [6.201, 0.14, 6.354], [4.479, 6.776, 9.021], [0.496, 8.561, 11.194], [0.553, 1.373, 10.341], [4.22, 1.172, 8.674], [3.069, 0.987, 9.796], [7.399, 4.626, 5.417], [4.439, 8.884, 5.48], [8.222, 4.952, 7.864], [5.248, 6.187, 5.383], [5.575, 1.397, 9.467], [1.017, 6.368, 7.859], [5.783, 4.693, 5.801], [9.318, 7.638, 8.487], [0.323, 3.725, 16.044], [8.903, 3.715, 13.345], [1.644, 9.722, 11.274], [1.954, 0.79, 10.923], [2.122, 1.501, 12.332], [8.778, 4.847, 6.318], [5.82, 10.007, 11.229], [7.301, 9.563, 6.857], [8.658, 9.953, 6.078], [-0.229, 2.757, 13.627], [0.117, 8.195, 12.718], [10.303, 7.266, 7.243], [7.457, 1.514, 11.141], [10.142, 0.188, 8.173], [4.367, 7.405, 7.548], [8.019, 2.854, 10.454], [7.586, 9.566, 8.46], [0.325, 8.695, 6.589], [10.347, 1.604, 8.941], [0.586, 2.57, 6.314], [7.731, 3.064, 14.23], [6.732, 8.081, 6.454], [7.414, 7.984, 10.425], [4.667, 7.946, 10.155], [8.296, 8.646, 22.506], [4.797, 5.923, 22.706], [1.297, 7.398, 24.092], [6.794, 9.672, 20.524], [3.038, 1.002, 24.515], [10.043, -0.439, 22.985], [4.79, 3.394, 22.509], [10.043, 4.81, 22.992], [1.217, 9.816, 18.814], [4.799, 7.397, 24.096], [2.919, 4.455, 20.861], [-0.124, 1.127, 17.295], [6.544, -0.441, 22.993], [8.647, 4.261, 18.587], [6.542, 0.999, 24.52], [6.551, 1.288, 17.011], [10.047, 8.693, 24.459], [1.294, 5.923, 22.704], [4.779, 9.84, 18.623], [8.354, 3.361, 20.325], [1.293, 0.674, 22.7], [6.599, 4.331, 20.848], [8.291, 2.146, 24.096], [1.401, 8.51, 20.372], [2.906, -0.559, 20.858], [0.955, 4.816, 18.729], [6.771, -0.063, 18.41], [-0.255, 7.404, 20.128], [1.291, 2.145, 24.093], [6.55, 8.693, 24.469], [1.891, 2.09, 15.013], [7.766, 6.983, 19.59], [3.046, 6.253, 24.515], [3.107, 3.818, 17.132], [4.549, 2.046, 19.589], [4.751, 3.851, 20.279], [10.077, 0.79, 19.328], [2.735, 5.706, 18.228], [10.043, 0.998, 24.516], [3.044, 4.81, 22.99], [8.296, 5.924, 22.705], [1.648, 2.382, 17.096], [1.069, 3.66, 20.39], [8.293, 0.676, 22.703], [9.393, 6.164, 18.607], [2.914, 0.827, 17.212], [3.049, 8.696, 24.467], [10.048, 6.251, 24.52], [10.082, 2.259, 20.673], [8.514, 8.584, 20.409], [4.802, 8.644, 22.51], [4.794, 0.672, 22.706], [1.619, 2.031, 19.213], [8.298, 7.397, 24.093], [6.544, 4.809, 22.994], [9.901, 4.73, 20.884], [0.231, 7.342, 17.5], [3.044, -0.44, 22.99], [6.534, 3.442, 24.47], [1.3, 8.644, 22.506], [1.345, 9.235, 15.569], [4.791, 2.147, 24.095], [8.085, 1.588, 19.287], [10.13, -0.574, 20.903], [3.299, 0.538, 19.186], [8.285, 3.396, 22.512], [6.548, 6.249, 24.521], [1.291, 3.394, 22.51], [0.116, 9.252, 17.047], [10.036, 3.441, 24.466], [3.04, 3.444, 24.467], [4.616, 5.313, 18.958], [8.309, 6.59, 16.902], [8.722, 3.649, 11.692], [5.153, 7.717, 20.058], [8.441, 2.828, 16.624], [3.862, 1.791, 13.894], [0.557, 6.674, 14.945], [7.02, 7.62, 14.824], [8.853, 9.675, 18.635], [3.979, 5.144, 15.015], [6.55, 1.163, 14.25], [8.445, 7.213, 12.94], [9.558, 5.707, 10.967], [9.042, 8.915, 15.82], [2.72, 7.3, 19.554], [2.817, 6.585, 16.548], [6.729, 8.786, 17.206], [4.834, 2.478, 16.841], [3.759, 9.045, 16.241], [4.404, 7.371, 14.514], [1.807, 3.671, 11.664], [0.603, 0.099, 13.733]]}, "run_times": ["melt and quench of 2 cells with the learned potential PET-MAD, 64 runs (165 atoms): 2,866 to 7,043 s each on 4 vCPUs (AMD EPYC, Intel Xeon).", "r²SCAN relaxation, 124 runs (165 atoms): 115 to 1,288 s each on 16 vCPUs (AMD EPYC, Intel Xeon).", "HSE06 single point, 4 runs (165 atoms): 513 to 999 s each on 16 vCPUs (AMD EPYC, Intel Xeon)."]}